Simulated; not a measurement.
{"formula": "LuNiF6", "space_group": "C2/m", "property": "magnetic ordering temperature, exchange couplings and magnons", "method": {"name": "r²SCAN+U (U = 2.4 eV on Ni) fit to collinear orders' energies, with a classical Monte Carlo", "program": "The DFT code and UppASD 6.0.2", "known_error": "On oxides and fluorides with a U it was mostly too low, and came within a quarter of the measured ordering temperature for 7 of 9 in our first test but only 1 of 11 in a second, where it gave 0.1 to 2 times the measured one, and it was far too high for a ferromagnetic iodide."}, "notes": ["These values belong to the calculated collinear order, which may well not be the real one, and another order would have others.", "The couplings are from the energies of collinear orders, with the relaxed crystal held. 20 runs were made, in cells of up to 32 atoms. The k-meshes have 45 to 96 points.", "The model leaves out anisotropy, which can hold a collinear order against a small gain.", "The Curie–Weiss temperature is much rougher than an ordering temperature, and can have the wrong sign where couplings compete.", "A coupling's neighbours are the number of such pairs that an atom of its first site has, on average.", "With the same couplings, quantum spins S would have mean-field and Curie–Weiss temperatures (S + 1)/S times as large as these classical ones.", "With a U the couplings and magnons may still be too strong. Classical spins order too low, which can hide that in the temperature.", "The remaining notes are on the crystal's structure and ground state.", "In our tests on five chlorides and bromides, the gap in r²SCAN with a U was up to 1.5 eV too narrow. We have tested no fluoride, whose gap may be several eV too narrow.", "r²SCAN+U can choose the wrong magnetic order, or give one to a crystal that really has none.", "With a U, an order of the d orbitals can distort a crystal far more than it really does."], "caution": "Some of these results are doubtful; see the notes after them.", "structure": {"cell": {"a": 9.059, "b": 5.675, "c": 5.429, "beta": 123.92}, "sites": [["Lu", "2a", 0, 0, 0], ["Ni", "2d", 0, 0.5, 0.5], ["F", "4i", 0.2729, 0, 0.3861], ["F", "8j", 0.0547, 0.2625, 0.7869]], "relaxed_in": "r²SCAN+U (U = 2.4 eV on Ni)", "starting_structure": "a calculated one from the Alexandria database"}, "values": {"curie_temperature_K": null, "mean_field_temperature_K": null, "curie_weiss_temperature_K": 4.2, "model_keeps_the_order": false, "magnon_bandwidth_meV": null, "mean_spins_with_what_they_induce_μB": {"Ni": 1.0}, "chief_couplings": [{"pair": "Ni–Ni", "distance_Å": 5.34, "neighbours": 4, "J_meV": -0.06}, {"pair": "Ni–Ni", "distance_Å": 5.43, "neighbours": 2, "J_meV": 0.0}, {"pair": "Ni–Ni", "distance_Å": 5.53, "neighbours": 4, "J_meV": 0.02}, {"pair": "Ni–Ni", "distance_Å": 5.67, "neighbours": 2, "J_meV": -0.02}, {"pair": "Ni–Ni", "distance_Å": 7.53, "neighbours": 2, "J_meV": 0.1}, {"pair": "Ni–Ni", "distance_Å": 7.85, "neighbours": 4, "J_meV": 0.27}]}, "ground_state": {"method": "r²SCAN+U", "program": "dft", "energy_above_hull_meV_per_atom": 70, "magnetic_order": "ferromagnetic", "kind_of_order_is_decided_in_this_method": false}, "notes_on_the_results": {"notes": ["They are fitted to E = −Σ J e·e over pairs of unit vectors, so a positive J favours parallel spins. There are 7 couplings, out to 9.1 Å, which take in those of longer bonds. Of the couplings, 1 is too small to tell from none, and taken as none. The fit misses the energies by 0.00 meV per spin, where those energies span 1.5 meV per spin. One of the orders lies 0.16 meV per spin below the calculated order.", "All of one atom's couplings add up to: Ni +1.08 meV.", "Cooled in UppASD, the model ends in another collinear order, 0.16 meV per spin below this order. That gain is 23.2% of the cooled state's energy. In that state the Ni–Ni pairs at 5.34 Å that are parallel in this order have a mean cosine of −1.00, and the Ni–Ni pairs at 5.53 Å that are parallel in this order have a mean cosine of −1.00.", "In a classical Monte Carlo (UppASD) the cooled state orders at 4.1 K, against 5.4 K in mean field. Since that state isn't the collinear order that was calculated, neither of its temperatures is given as a value.", "The remaining notes are on the crystal's structure and ground state.", "The crystal's relaxation moved far from the starting structure.", "The crystal's relaxation began in space group Fm-3m with 8 atoms in the primitive cell, and didn't keep that symmetry.", "The magnetic order is undecided, since the lowest states are too close to rank with confidence.", "The gap depends on the order: in r²SCAN+U and on the same k-points, another state, with opposed spins and no net moment, has a gap that is 0.09 eV wider."]}, "run_times": {"this_property": ["r²SCAN+U single point, 20 runs (spin-polarised): from 10 s (16 atoms, 75 k-points) to 70 s (32 atoms, 48 k-points) on 16 vCPUs (Intel Xeon), summing to 9.8 min.", "UppASD, classical Heisenberg Monte Carlo temperature scan with the model's ground state (1 spin and 9 couplings per cell, supercells of some thousands of spins): 34 s on 16 vCPUs (AMD EPYC).", "Together these used 2.8 vCPU-hours."]}}